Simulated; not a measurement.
{"material": "amorphous Si₃N₄", "defect": "Sr in place of Si", "method": "These results are calculated by density functional theory, in the hybrid HSE06 unless a key names another functional. The film is modelled by 6 periodic cells, with no surface, which were chosen from 32 for a low energy, a wide gap and few dangling bonds. First learned NEP potentials quenched them from the melt at about 20 K/ps and a chosen density, with springs against gas molecules, and the learned PET-MAD-S 1.6 annealed those. r²SCAN then aged each by keeping whichever of over 100 local disturbances lowered it, and r²SCAN+rVV10 relaxed it to zero stress. Plain r²SCAN then relaxed its atoms once more. Each site is a random Si atom of a cell. The film only relaxes about the defect, and isn't melted or annealed with it, so an impurity that was there during growth may be bonded otherwise. Our plane-wave PAW DFT code relaxed each charge at fixed volume and spin, first in r²SCAN (500 eV) from distorted starts and from the neighbouring charges' structures, and then in HSE06 (450 eV) from the best of those, at Γ. Spin–orbit coupling and zero-point motion are left out. Charged cells have Kumagai and Oba's correction, and vertical levels that of Gake et al., both in our own code, with the film's dielectric constants from perturbation theory in r²SCAN, at Γ in one to three of its cells.", "known_error": "In our tests, mostly on vacancies, H and main-group guests in oxides and nitrides, a site's thermodynamic level in HSE06 moved by 0.05 eV in VASP at the same structures (root mean square), by 0.2 in a cell four times as large, and by 0.2 with 60% more starts, which moved a mean of six sites by 0.1. Most hardly moved, and a few by 1 eV or more. Those starts moved HSE06's vertical levels by 0.4 eV, and formation energies in both HSE06 and r²SCAN by 0.2, apart from two sites in Si₃N₄. Where we compared them, HSE06's gaps of such cells lay from about 1.5 eV under measured ones (SiO₂ and AlN) to about 1 over (Nb₂O₅), so whether a level near an edge is in a real film's gap isn't settled.", "check_against_measurements": "We found no measured level of an identified defect in an amorphous nitride. In HSE06, eleven vertical levels in amorphous oxides were 0.9 eV from measured absorption, photoemission and detrapping energies (root mean square), which misses our bar of 0.6, though an absorption also has the attraction that these leave out. The error in a change was 1.2 eV, against 2.1 for predicting none. HSE06's thermodynamic levels in two silicate glasses failed against redox potentials in melts: under 80% of pairs were in order, and changes were worse than predicting none. A melt compensates each charge and these cells don't, and the errors follow the defect's charge, by about 1 eV for each unit.", "warnings": [], "definitions": "A level is the Fermi level at which two relaxed charges are equal in energy, whatever barrier lies between them. A vertical level keeps the atoms of its first charge, and has no attraction between electron and hole. Each method's edges are its own highest filled and lowest empty levels of the same cell with nothing added. They can be tail states, and they and the film's own traps can lie on the miscoordinated atoms that a fast quench leaves. U is the level at which a charge gains an electron less that at which it loses one. It is given only at sites where every carrier is on or beside the defect, and the spin on the Sr changes in both steps with no bond between anions made or broken, so its mean needn't be the difference of the mean levels. A carrier counts as spread if under about half of it lies in a sphere of 15 atoms' volume. So small a cell can't hold a shallow, hydrogen-like state. A state with no unpaired electron is spin-restricted. Each method has its own state of each charge, which is the lowest that it found, except that one with a spread carrier has to be 0.7 eV lower to count, and one with a carrier trapped elsewhere 0.5 eV. Charges that weren't tried can be lower, as the film itself can trap further carriers. A bond is any contact within 0.45 Å of the covalent radii's sum that no third atom bridges at over 80°. Formation energies have the Fermi level at the method's own valence edge, and exchange atoms with fcc Sr and Si. They leave out what the glass itself gained, where undoing the defect shows a gain. If the Sr held all the change, its formal valence would be the charge plus 4. An atom's spin or share is that in its Voronoi cell.", "charges_tried": ["0", "−1", "−2"], "site": "1 of 6", "place_angstrom": [4.95, 8.96, 0.35], "bonds_of_the_Si_that_was_there_in_r2scan": "N at 1.68, N at 1.72, N at 1.75, N at 1.76 Å", "the_host_cells_atoms_by_number_of_bonds_in_r2scan": {"N": {"2": 2, "3": 59, "4": 3}, "Si": {"4": 47, "5": 1}}, "structure_before_relaxing_made_from_the_r2scan_host": {"lattice_angstrom": [[10.575, -0.064, 0.261], [-0.064, 10.598, 0.263], [0.263, 0.264, 11.013]], "positions_angstrom": {"N1": [5.86, 10.84, 11.1], "N2": [1.04, 10.21, 10.11], "N3": [1.37, 6.85, 0.72], "N4": [6.43, 2.37, 1.78], "N5": [6.8, 9.66, 8.43], "N6": [8.39, 6.2, 10.45], "N7": [9.11, 1.7, 3.11], "N8": [3.41, 5.21, 10.64], "N9": [2.42, 2.71, 6.55], "N10": [6.67, 8.37, 11.04], "N11": [2.14, 8.82, 8.37], "N12": [4.31, 4.57, 7.54], "N13": [10.57, 7.93, 3.21], "N14": [2.46, 6.14, 8.75], "N15": [5.8, 4.85, 0.33], "N16": [7.61, 4.13, 3.67], "N17": [10.26, 10.36, 1.89], "N18": [6.0, 1.8, 7.98], "N19": [4.03, 0.7, 6.29], "N20": [7.78, 2.88, 6.27], "N21": [1.61, 2.52, 3.01], "N22": [7.38, 2.46, 10.07], "N23": [0.66, 5.0, 5.82], "N24": [8.38, 9.47, 3.97], "N25": [6.26, 0.21, 5.34], "N26": [8.85, 6.24, 7.53], "N27": [10.48, 2.3, 5.57], "N28": [8.78, 1.52, 8.12], "N29": [8.35, 6.68, 4.36], "N30": [3.2, 0.76, 8.81], "N31": [2.04, 1.33, 0.42], "N32": [7.31, 10.53, 1.84], "N33": [10.16, 8.44, 5.83], "N34": [1.06, 0.19, 6.83], "N35": [1.49, 5.61, 3.24], "N36": [4.04, 6.52, 1.69], "N37": [0.43, 5.0, 10.42], "N38": [5.37, 7.15, 4.33], "N39": [10.44, 2.09, 10.45], "N40": [3.53, 3.65, 1.97], "N41": [6.86, 6.54, 2.11], "N42": [10.54, 3.8, 8.13], "N43": [7.3, 8.27, 6.18], "N44": [0.49, 6.99, 7.58], "N45": [6.46, 5.39, 5.93], "N46": [9.54, 5.72, 2.01], "N47": [3.12, 4.54, 4.73], "N48": [3.68, 8.89, 10.78], "N49": [2.29, 3.32, 9.22], "N50": [8.63, 10.54, 10.34], "N51": [7.07, 4.43, 8.45], "N52": [9.64, 9.11, 8.41], "N53": [4.94, 8.86, 2.1], "N54": [4.69, 2.59, 10.42], "N55": [8.99, 0.14, 5.95], "N56": [4.15, 0.78, 2.23], "N57": [5.3, 2.98, 5.49], "N58": [2.66, 7.0, 5.89], "N59": [3.76, 9.32, 4.57], "N60": [6.28, 6.78, 8.38], "N61": [2.3, 9.06, 2.24], "N62": [4.75, 8.52, 6.75], "N63": [8.3, 3.71, 0.99], "N64": [0.56, 10.64, 4.13], "Si65": [5.8, 1.62, 9.67], "Si66": [0.72, 9.53, 2.73], "Si67": [7.63, 9.87, 5.49], "Si68": [2.42, 4.09, 3.21], "Si69": [3.72, 9.75, 2.94], "Si70": [2.12, 7.3, 7.59], "Si71": [2.7, 9.78, 9.67], "Si72": [0.77, 0.85, 11.01], "Si73": [4.17, 4.9, 0.93], "Si74": [7.39, 2.81, 8.03], "Si75": [10.58, 10.13, 5.98], "Si76": [6.89, 6.89, 5.23], "Si77": [8.92, 1.62, 9.87], "Si78": [9.34, 8.07, 4.35], "Si79": [0.84, 3.38, 6.35], "Si80": [9.26, 5.02, 0.46], "Si81": [5.87, 5.29, 7.54], "Si82": [10.4, 5.42, 7.49], "Si83": [5.35, 7.23, 2.63], "Si84": [7.79, 5.95, 8.82], "Si85": [7.97, 2.89, 2.5], "Si86": [0.63, 3.56, 9.45], "Si87": [6.81, 3.87, 5.22], "Si88": [6.26, 8.34, 7.6], "Si89": [1.91, 5.74, 4.95], "Si90": [9.7, 7.76, 7.34], "Si91": [5.56, 1.5, 6.33], "Si92": [8.32, 10.19, 8.65], "Si93": [6.71, 3.36, 0.37], "Si94": [8.81, 0.06, 2.5], "Si95": [3.34, 4.7, 8.97], "Si96": [7.46, 9.94, 11.36], "Si97": [8.1, 5.7, 3.0], "Si98": [3.16, 2.06, 9.98], "Si99": [0.45, 6.52, 2.19], "Si100": [6.74, 6.39, 0.4], "Si101": [1.89, 6.0, 10.43], "Si102": [9.05, 1.78, 6.37], "Si103": [2.88, 2.01, 1.82], "Si104": [3.81, 3.69, 6.05], "Si105": [0.2, 1.76, 3.68], "Si106": [4.66, 10.0, 5.84], "Si107": [2.61, 1.06, 7.12], "Si108": [0.65, 9.73, 8.48], "Si109": [2.79, 7.73, 1.17], "Si110": [4.08, 7.78, 5.33], "Si111": [5.81, 0.81, 1.54], "Sr112": [4.95, 8.96, 0.35]}}, "gap_in_hse06_ev": 4.44, "gap_in_r2scan_ev": 3.48, "levels": [{"charges": "0/−1", "above_valence_edge_in_hse06_ev": 1.11, "below_conduction_edge_in_hse06_ev": 3.33, "above_valence_edge_in_r2scan_ev": 0.05, "notes_on_hse06": ["Here a carrier lies mainly on the film's atoms beyond the defect's first neighbours at charge 0, in a trap that the film has anyway or that the defect made."]}, {"charges": "−1/−2", "above_valence_edge_in_hse06_ev": 0.95, "below_conduction_edge_in_hse06_ev": 3.49, "above_valence_edge_in_r2scan_ev": 0.79, "notes_on_hse06": ["Here the spin changes on the atoms beside the Sr, and hardly on the Sr itself."]}, {"charges": "0/−2", "above_valence_edge_in_hse06_ev": 1.03, "below_conduction_edge_in_hse06_ev": 3.41, "above_valence_edge_in_r2scan_ev": 0.42, "notes_on_hse06": ["Here a carrier lies mainly on the film's atoms beyond the defect's first neighbours at charge 0, in a trap that the film has anyway or that the defect made."]}], "vertical_levels": [{"from_charge": "−1", "to_charge": "−2", "above_valence_edge_in_hse06_ev": 2.66, "below_conduction_edge_in_hse06_ev": 1.77}], "states_in_hse06": [{"charge": "0", "unpaired_electrons": 2, "carriers": "some trapped elsewhere in the film", "lowest_of_the_charges_tried_at_fermi_levels": "below 1.03 eV", "formation_energy_in_r2scan_ev": 3.13, "bonds_of_the_added_Sr": "N at 2.30, N at 2.40, N at 2.61, N at 2.63, N at 2.65, N at 3.01 Å", "atoms_with_most_spin": [{"atom": "N53", "spin": 0.82, "from_the_added_atom_angstrom": 3.9, "bonds": "Si at 1.73, Si at 1.75 Å"}, {"atom": "N10", "spin": 0.71, "from_the_added_atom_angstrom": 2.6, "bonds": "Si at 1.74, Si at 1.76, Sr at 2.61 Å"}, {"atom": "N5", "spin": 0.13, "from_the_added_atom_angstrom": 3.2, "bonds": "Si at 1.64, Si at 1.65 Å"}], "other_minima": [{"uncorrected_energy_over_this_in_hse06_ev": 0.22, "unpaired_electrons": 2}, {"uncorrected_energy_over_this_in_hse06_ev": 0.38, "unpaired_electrons": 2}], "unpaired_electrons_tried_in_either_method": [0, 2], "starts": {"HSE06": 5, "r²SCAN": 27}, "largest_force_ev_per_angstrom": 0.02, "relaxed_positions_of_atoms_that_moved_over_0.15_angstrom": {"N1": [5.73, 11.12, 11.11], "N5": [6.8, 9.47, 8.54], "N32": [7.15, 10.51, 1.88], "N48": [3.5, 9.09, 10.91], "N50": [8.41, 10.55, 10.44], "N53": [5.06, 8.9, 2.21], "N54": [4.57, 2.87, 10.14], "N60": [6.35, 6.73, 8.23], "Si71": [2.61, 9.86, 9.77], "Si88": [6.35, 8.31, 7.48], "Si95": [3.4, 4.57, 9.04], "Si96": [7.04, 9.99, 11.36], "Sr112": [4.36, 7.2, -1.28]}}, {"charge": "−1", "unpaired_electrons": 1, "carriers": "on or beside the defect", "formation_energy_in_r2scan_ev": 3.18, "correction_included_in_hse06_ev": 0.06, "bonds_of_the_added_Sr": "N at 2.28, N at 2.41, N at 2.41, N at 2.77, N at 2.95, N at 2.95, N at 3.06 Å", "atoms_with_most_spin": [{"atom": "N14", "spin": 0.68, "from_the_added_atom_angstrom": 3.0, "bonds": "Si at 1.73, Si at 1.73, Sr at 2.95 Å"}, {"atom": "N8", "spin": 0.13, "from_the_added_atom_angstrom": 2.8, "bonds": "Si at 1.73, Si at 1.75, Si at 1.76, Sr at 2.77 Å"}, {"atom": "N44", "spin": 0.11, "from_the_added_atom_angstrom": 4.8, "bonds": "Si at 1.67, Si at 1.69, Si at 1.71 Å"}], "other_minima": [{"uncorrected_energy_over_this_in_hse06_ev": -0.49, "unpaired_electrons": 1, "carriers": "some trapped elsewhere in the film"}], "unpaired_electrons_tried_in_either_method": [1], "starts": {"HSE06": 4, "r²SCAN": 9}, "largest_force_ev_per_angstrom": 0.029, "relaxed_positions_of_atoms_that_moved_over_0.15_angstrom": {"N1": [5.74, 11.06, 11.08], "N2": [0.89, 10.3, 10.03], "N8": [3.54, 5.37, 10.55], "N10": [6.79, 8.27, 11.06], "N14": [2.43, 6.27, 8.83], "N36": [4.13, 6.74, 1.61], "N40": [3.44, 3.76, 1.89], "N43": [7.35, 8.26, 6.03], "N48": [3.4, 9.1, 10.87], "N50": [8.43, 10.54, 10.33], "N53": [5.16, 9.21, 2.34], "N54": [4.55, 2.85, 10.05], "N56": [4.05, 0.88, 2.29], "N60": [6.4, 6.76, 8.22], "Si71": [2.56, 9.85, 9.73], "Si73": [4.22, 5.05, 0.99], "Si83": [5.47, 7.53, 2.52], "Si88": [6.38, 8.32, 7.42], "Si95": [3.69, 4.24, 9.22], "Si96": [7.12, 9.91, 11.29], "Si100": [6.9, 6.44, 0.46], "Si109": [2.78, 7.9, 1.17], "Si111": [5.72, 0.6, 1.54], "Sr112": [4.57, 7.44, -1.23]}}, {"charge": "−2", "unpaired_electrons": 0, "lowest_of_the_charges_tried_at_fermi_levels": "above 1.03 eV", "formation_energy_in_r2scan_ev": 3.97, "correction_included_in_hse06_ev": 0.47, "bonds_of_the_added_Sr": "N at 2.29, N at 2.42, N at 2.45, N at 2.75, N at 2.83, N at 2.92 Å", "unpaired_electrons_tried_in_either_method": [0], "starts": {"HSE06": 2, "r²SCAN": 7}, "largest_force_ev_per_angstrom": 0.022, "relaxed_positions_of_atoms_that_moved_over_0.15_angstrom": {"N2": [0.91, 10.3, 10.04], "N8": [3.5, 5.33, 10.65], "N10": [6.81, 8.23, 11.06], "N36": [4.12, 6.73, 1.63], "N48": [3.43, 9.12, 10.89], "N53": [5.17, 9.2, 2.38], "N54": [4.66, 2.76, 10.27], "N60": [6.38, 6.75, 8.22], "N61": [2.32, 9.05, 2.4], "Si71": [2.58, 9.88, 9.75], "Si83": [5.47, 7.51, 2.54], "Si88": [6.37, 8.32, 7.44], "Si96": [7.18, 9.86, 11.27], "Si100": [6.89, 6.4, 0.48], "Si109": [2.79, 7.9, 1.18], "Si111": [5.74, 0.52, 1.53], "Sr112": [4.53, 7.36, -1.19]}}]}